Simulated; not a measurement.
{"material": "amorphous SiO₂/largely crystalline HfO₂ with an oxide layer of 75% La and 25% Al", "family": "dipole layers between amorphous silica and largely crystalline hafnia", "design": {"dopant": "La", "codopant": "Al", "share": 25}, "added_cations_1e14_per_cm2": {"Al": 1.81, "La": 5.44}, "method": "Learned potentials made this structure. NEP89 quenched the two films, and PET-MAD relaxed them, and then, with every mass set to 25 u, melted the middle of the stack at 5000 K, held it at 3200 K for 4.5 ps, cooled it to 1400 K in 9 ps and then to 100 K, and relaxed it. r²SCAN at 500 eV (PAW, Γ point, dipole correction) then relaxed it for up to 12 steps, towards 0.12 eV/Å. Atoms tagged 0 stayed where the potentials put them, and those tagged 2 moved as one body. The undoped stacks' and crystalline oxides' values were calculated beforehand in the DFT code, with the same PAW files. A threshold shift is the vacuum step of a blank, which is the same stack with a layer of HfO₂, less this stack's.", "check_against_measurements": "This method missed its check: for six elements, differences between mean shifts were 0.32 V off, where 0.25 was allowed and predicting no change gives 0.44. That supports a large change's direction, and not its size. The other quantities are unchecked. Measured with Al alone, in other stacks: +40 mV for each 10¹⁴/cm² (Suarez-Segovia et al., IEEE Electron Device Letters), and +0.12 V for 0.56 nm of its oxide (Zheng et al., IEEE Transactions on Electron Devices, 2022).", "limits": "There is no silicon channel, gate metal or fixed charge, and the layer was put at the interface by hand. The potentials have no explicit long-range electrostatics. PET-MAD's energies favour large dipoles more than r²SCAN's do, so it probably exaggerates differences between layers. The slab's free faces can set its gap. The melt's height is fixed by an assumed volume for each oxide, which the added thickness mostly repeats.", "note": "This is one small glass. Its step scatters from glass to glass by 0.6 to 1.2 V, depending on the layer, so only the mean of many is a prediction. A state's shares are as the DFT code divides it among the atoms, and another division would give other shares.", "zero_of_the_shifts": "The blank only adds HfO₂ to HfO₂, which should shift nothing, yet its vacuum step lies 0.26 ± 0.05 V from that of the stack with no layer, for an unknown cause. So the zero of these shifts is unsure by about that much, and those from the blank were mostly more negative than the measured ones.", "threshold_shift_of_all_cells_V": {"mean": -0.486, "standard_error": 0.073, "cells": 128, "mean_from_the_stack_with_no_layer": -0.221}, "r2SCAN": {"vacuum_step_hafnia_less_silica_eV": -1.378, "slab_gap_eV": 3.665, "highest_filled_state_shares": {"Si": 0.03, "O": 0.95, "Hf": 0.0, "La": 0.02, "Al": 0.0}, "lowest_empty_state_shares": {"Si": 0.0, "O": 0.42, "Hf": 0.56, "La": 0.02, "Al": 0.0}, "threshold_shift_V": -0.535, "largest_force_left_eV_per_angstrom": 0.088, "dopants": {"Al": {"effective_coordination_number": 4.31, "oxygen_bond_angstrom": 1.796, "share_of_its_oxygens_on_Si": 0.38, "share_of_its_oxygens_on_Hf": 0.62}, "La": {"effective_coordination_number": 5.2, "oxygen_bond_angstrom": 2.419, "share_of_its_oxygens_on_Si": 0.5, "share_of_its_oxygens_on_Hf": 0.6}}, "Si_O_Si_bridges": 39, "oxygens_on_one_Si": 18, "O_O_bonds": 0}, "structure_from_the_learned_potentials": {"cell_angstrom": [10.5, 10.5, 29.0], "elements": "Si Si O O O O Si Si O Si Si Si O O Si O O O O O Si Si Si O Si Si O O Si Si O Si O O O O O Si Si O O O O O O O O O O O Si O Si O O O Si O O O Si O O O O O O O O Si Si O O O O O O O O Hf Hf O Hf Hf O O Hf O O Hf Hf O O O Hf O O O O O O O Hf O O Hf Hf Hf Hf O O Hf Hf O O O Hf Hf O O O O O O Hf O O Hf Hf O O O O Hf O O Hf O O O Hf O Hf O O O O O La O O La La Al O O Al La O O O La La O", "tags": "01010001011101111101010101100000111011110001101110110101101000011001101012222211222222211221121212121111111222211221222111212212121221111122111111111111111111111111", "positions_angstrom": [[0.085, 1.847, 6.235], [1.072, 8.152, 9.264], [5.733, 1.923, 8.897], [3.917, 9.94, 10.58], [9.48, 2.924, 5.603], [9.494, 8.159, 6.174], [8.336, 3.964, 6.23], [2.799, 9.249, 11.454], [6.788, 7.422, 5.945], [3.647, 3.563, 11.583], [6.896, 1.84, 10.014], [1.622, 1.235, 12.276], [6.843, 3.628, 5.656], [1.455, 6.329, 13.125], [3.076, 6.398, 12.871], [2.356, 2.684, 12.082], [3.386, 5.147, 11.846], [6.723, 7.474, 15.447], [8.656, 5.58, 6.126], [8.003, 6.578, 10.658], [0.212, 9.227, 6.526], [8.606, 3.626, 11.371], [4.4, 2.756, 8.502], [7.132, 3.304, 10.755], [8.275, 7.118, 6.606], [8.777, 7.586, 9.634], [1.412, 8.867, 10.679], [4.267, 8.167, 5.163], [3.259, 9.254, 5.914], [3.869, 7.798, 8.282], [1.657, 8.867, 5.802], [5.261, 3.991, 5.917], [7.105, 2.059, 16.586], [10.258, 6.26, 15.009], [5.281, 9.098, 13.747], [4.216, 2.88, 5.292], [3.365, 7.839, 12.124], [5.033, 2.771, 14.213], [8.35, 6.561, 12.228], [3.854, 3.288, 9.975], [1.594, 2.156, 5.686], [10.28, 0.24, 6.039], [2.362, 7.375, 8.71], [4.92, 7.758, 9.473], [0.59, 0.968, 11.095], [8.092, 7.309, 8.227], [8.387, 1.524, 9.322], [4.839, 3.102, 12.618], [8.646, 4.956, 12.418], [3.715, 9.208, 7.484], [7.214, 3.6, 16.139], [8.448, 9.037, 10.233], [5.203, 6.975, 5.842], [9.624, 7.43, 12.719], [8.313, 3.641, 7.811], [7.77, 9.663, 14.253], [6.703, 8.411, 14.126], [0.012, 2.103, 7.836], [10.339, 7.15, 9.581], [4.516, 6.73, 7.282], [3.172, 1.799, 5.962], [5.078, 5.465, 5.217], [3.427, 1.845, 7.574], [9.08, 2.52, 12.441], [9.628, 3.656, 10.063], [3.462, 0.288, 5.406], [4.916, 3.97, 7.529], [0.819, 1.36, 13.703], [6.798, 0.662, 11.092], [9.313, 2.744, 8.704], [0.316, 7.254, 13.87], [0.502, 9.185, 8.144], [8.328, 5.901, 20.196], [4.252, 4.218, 22.024], [1.776, 2.462, 23.782], [4.585, 5.967, 23.836], [9.834, 2.46, 23.836], [1.776, 5.965, 23.782], [3.092, 2.523, 20.263], [0.828, 0.01, 15.305], [3.142, 9.464, 22.309], [7.024, 9.466, 23.78], [5.73, 7.713, 23.41], [0.478, 4.21, 23.411], [4.252, 0.715, 22.025], [1.724, 7.715, 21.823], [0.477, 7.711, 23.41], [5.439, 1.237, 14.485], [5.561, 9.253, 19.625], [0.48, 0.71, 23.412], [8.393, 9.463, 22.308], [0.801, 8.736, 14.288], [5.745, 5.626, 19.758], [9.504, 0.712, 22.024], [2.814, 2.224, 16.678], [6.975, 7.711, 21.823], [2.898, 0.397, 15.389], [1.776, 9.462, 23.782], [1.144, 3.371, 16.241], [7.026, 5.966, 23.783], [8.962, 0.992, 18.071], [2.834, 9.376, 20.05], [7.268, 4.29, 19.442], [3.092, 5.924, 20.214], [0.66, 5.641, 19.34], [1.73, 7.41, 19.595], [10.385, 4.051, 20.071], [3.141, 5.967, 22.309], [5.727, 0.713, 23.411], [4.584, 9.463, 23.836], [7.022, 2.462, 23.78], [1.917, 0.794, 19.62], [4.071, 9.171, 18.273], [9.835, 5.961, 23.834], [1.724, 4.214, 21.826], [5.404, 7.431, 17.926], [8.391, 2.46, 22.31], [8.392, 5.962, 22.308], [4.582, 2.467, 23.837], [7.932, 7.598, 18.021], [0.325, 10.202, 19.586], [2.821, 7.656, 17.959], [9.502, 4.209, 22.025], [8.45, 2.757, 20.264], [3.142, 2.466, 22.308], [6.974, 0.713, 21.824], [8.16, 9.29, 20.116], [5.727, 4.215, 23.412], [10.103, 2.441, 17.34], [6.972, 4.215, 21.826], [9.73, 9.609, 16.341], [1.725, 0.716, 21.824], [9.503, 7.712, 22.022], [6.713, 7.519, 19.698], [7.291, 9.871, 17.42], [0.16, 7.892, 18.394], [9.389, 9.45, 18.474], [9.246, 4.081, 18.352], [4.253, 7.715, 22.022], [9.834, 9.461, 23.835], [8.11, 0.373, 15.916], [0.733, 2.537, 19.156], [4.109, 4.181, 19.661], [3.479, 0.733, 18.179], [3.709, 3.13, 15.092], [3.85, 6.254, 14.275], [2.494, 10.383, 12.597], [7.066, 7.361, 12.888], [9.639, 6.179, 17.265], [5.752, 2.97, 19.534], [1.149, 0.981, 17.153], [6.778, 0.836, 19.413], [9.145, 0.154, 11.725], [6.538, 8.348, 16.95], [4.998, 9.454, 16.42], [9.697, 1.52, 15.451], [4.524, 10.28, 14.908], [10.42, 3.671, 14.157], [3.614, 3.889, 17.739], [6.165, 3.829, 14.871], [6.739, 4.624, 17.326], [4.563, 5.714, 16.326], [5.852, 8.926, 10.989], [8.773, 3.946, 15.791]]}, "structure_after_r2SCAN": {"cell_angstrom": [10.5, 10.5, 29.0], "elements": "Si Si O O O O Si Si O Si Si Si O O Si O O O O O Si Si Si O Si Si O O Si Si O Si O O O O O Si Si O O O O O O O O O O O Si O Si O O O Si O O O Si O O O O O O O O Si Si O O O O O O O O Hf Hf O Hf Hf O O Hf O O Hf Hf O O O Hf O O O O O O O Hf O O Hf Hf Hf Hf O O Hf Hf O O O Hf Hf O O O O O O Hf O O Hf Hf O O O O Hf O O Hf O O O Hf O Hf O O O O O La O O La La Al O O Al La O O O La La O", "tags": "01010001011101111101010101100000111011110001101110110101101000011001101012222211222222211221121212121111111222211221222111212212121221111122111111111111111111111111", "positions_angstrom": [[0.085, 1.847, 6.235], [1.052, 8.127, 9.243], [5.733, 1.923, 8.897], [3.84, 9.859, 10.423], [9.48, 2.924, 5.603], [9.494, 8.159, 6.174], [8.336, 3.964, 6.23], [2.76, 9.199, 11.363], [6.788, 7.422, 5.945], [3.531, 3.507, 11.522], [6.897, 1.843, 10.004], [1.58, 1.157, 12.183], [6.843, 3.628, 5.656], [1.352, 6.252, 12.951], [2.977, 6.342, 12.737], [2.225, 2.668, 12.092], [3.306, 5.092, 11.734], [6.597, 7.369, 15.273], [8.656, 5.58, 6.126], [8.052, 6.432, 10.595], [0.212, 9.227, 6.526], [8.58, 3.614, 11.339], [4.4, 2.756, 8.502], [7.106, 3.309, 10.73], [8.275, 7.118, 6.606], [8.79, 7.507, 9.631], [1.328, 8.834, 10.674], [4.267, 8.167, 5.163], [3.259, 9.254, 5.914], [3.869, 7.798, 8.282], [1.657, 8.867, 5.802], [5.261, 3.991, 5.917], [7.032, 1.971, 16.406], [10.282, 6.111, 14.94], [5.17, 9.005, 13.574], [4.216, 2.88, 5.292], [3.295, 7.782, 12.022], [4.937, 2.648, 14.088], [8.29, 6.488, 12.179], [3.755, 3.222, 9.934], [1.594, 2.156, 5.686], [10.28, 0.24, 6.039], [2.362, 7.375, 8.71], [4.94, 7.702, 9.456], [0.596, 0.912, 10.964], [8.092, 7.309, 8.227], [8.38, 1.523, 9.306], [4.726, 2.994, 12.508], [8.609, 4.898, 12.427], [3.715, 9.208, 7.484], [7.132, 3.499, 15.921], [8.448, 8.93, 10.288], [5.203, 6.975, 5.842], [9.515, 7.38, 12.736], [8.313, 3.641, 7.811], [7.651, 9.556, 14.074], [6.581, 8.309, 13.964], [0.012, 2.103, 7.836], [10.349, 7.086, 9.526], [4.516, 6.73, 7.282], [3.172, 1.799, 5.962], [5.078, 5.465, 5.217], [3.427, 1.845, 7.574], [9.055, 2.474, 12.37], [9.625, 3.658, 10.055], [3.462, 0.288, 5.406], [4.916, 3.97, 7.529], [0.68, 1.152, 13.557], [6.8, 0.659, 11.074], [9.313, 2.744, 8.704], [0.266, 7.141, 13.798], [0.502, 9.185, 8.144], [8.069, 5.684, 19.998], [3.927, 4.009, 21.826], [1.451, 2.254, 23.583], [4.26, 5.759, 23.637], [9.509, 2.252, 23.638], [1.451, 5.756, 23.584], [2.824, 2.319, 20.065], [0.681, -0.128, 15.223], [2.817, 9.256, 22.11], [6.7, 9.257, 23.582], [5.405, 7.505, 23.212], [0.153, 4.001, 23.213], [3.927, 0.507, 21.826], [1.399, 7.506, 21.625], [0.152, 7.502, 23.212], [5.297, 1.103, 14.359], [5.285, 9.058, 19.434], [0.155, 0.502, 23.213], [8.068, 9.255, 22.11], [0.791, 8.604, 14.229], [5.482, 5.429, 19.529], [9.179, 0.503, 21.825], [2.691, 2.072, 16.554], [6.65, 7.502, 21.625], [2.747, 0.312, 15.256], [1.451, 9.254, 23.583], [1.01, 3.144, 16.108], [6.701, 5.757, 23.585], [8.76, 0.802, 17.887], [2.551, 9.168, 19.834], [7.009, 4.089, 19.212], [2.818, 5.728, 20.024], [0.418, 5.44, 19.122], [1.479, 7.225, 19.385], [10.114, 3.898, 19.905], [2.816, 5.758, 22.111], [5.402, 0.505, 23.213], [4.259, 9.255, 23.637], [6.697, 2.254, 23.582], [1.65, 0.606, 19.386], [3.815, 8.984, 18.071], [9.51, 5.753, 23.635], [1.4, 4.005, 21.627], [5.159, 7.266, 17.719], [8.066, 2.252, 22.111], [8.067, 5.753, 22.11], [4.257, 2.258, 23.638], [7.67, 7.457, 17.847], [0.053, 10.017, 19.437], [2.553, 7.477, 17.743], [9.177, 4.001, 21.826], [8.134, 2.55, 20.063], [2.817, 2.257, 22.11], [6.649, 0.504, 21.626], [7.868, 9.093, 19.938], [5.402, 4.006, 23.214], [9.904, 2.265, 17.205], [6.647, 4.006, 21.627], [9.555, 9.443, 16.202], [1.4, 0.507, 21.625], [9.178, 7.504, 21.823], [6.441, 7.339, 19.5], [7.042, 9.738, 17.216], [-0.116, 7.698, 18.259], [9.14, 9.264, 18.321], [9.005, 3.881, 18.174], [3.928, 7.507, 21.824], [9.509, 9.252, 23.637], [7.96, 0.229, 15.765], [0.452, 2.357, 19.046], [3.853, 3.992, 19.51], [3.332, 0.556, 18.026], [3.654, 3.04, 15.018], [3.71, 6.175, 14.154], [2.544, 10.367, 12.501], [6.954, 7.263, 12.733], [9.365, 6.002, 17.098], [5.49, 2.786, 19.274], [1.004, 0.804, 17.106], [6.497, 0.655, 19.209], [9.157, 0.126, 11.696], [6.294, 8.212, 16.765], [4.757, 9.268, 16.221], [9.575, 1.347, 15.315], [4.348, 10.151, 14.726], [10.424, 3.571, 14.03], [3.386, 3.762, 17.592], [6.11, 3.695, 14.644], [6.607, 4.519, 17.095], [4.366, 5.529, 16.183], [5.836, 8.953, 10.918], [8.69, 3.845, 15.597]]}, "run_times": ["melt and quench of 2 cells with the learned potential PET-MAD, 64 runs (164 atoms): 2,437 to 4,564 s each on 4 vCPUs (AMD EPYC, Intel Xeon).", "r²SCAN relaxation, 128 runs (164 atoms): 139 to 1,220 s each on 16 vCPUs (AMD EPYC, Intel Xeon).", "HSE06 single point, 4 runs (164 atoms): 522 to 1,167 s each on 16 vCPUs (AMD EPYC, Intel Xeon)."]}